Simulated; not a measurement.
{"formula": "RbSnIO6", "space_group": "P6_322", "property": "Seebeck coefficient against doping and temperature", "of": {"carriers": "holes"}, "method": {"name": "Boltzmann equation at a constant relaxation time, on HSE06's bands with spin–orbit coupling, as our own script fitted them to its levels and r²SCAN's", "program": "The DFT code and BoltzTraP2 26.3.1", "known_error": "In our only tests with gaps over 1 eV in r²SCAN, on three oxides and TiCoSb, whose gaps reach 2.2 eV, it fell short of all 14 measured coefficients, typically by a third. Our checks add no k-points between the lines that a note describes, so a value can occasionally be off by several times what they show, above all where many bands cross near an edge, as in a supercell."}, "notes": ["Each mass is that of one parabolic band with as many holes and the same conductivity or Seebeck coefficient.", "The values without an axis are for grains of all orientations side by side.", "While one sign of carrier conducts, the coefficient depends on how the relaxation time changes with energy, and not on its length. The second set of values has scattering in proportion to the density of states, which in doped crystals missed measurements by more, nearly always falling short, and sometimes had the wrong sign.", "Doping only moves the Fermi level in the static crystal's bands, which is crude at 10²¹ per cm³. Phonon drag and polarons are left out, and whether the crystal can be so doped or so heated isn't calculated.", "The remaining notes are on the crystal's structure and ground state.", "The gap in r²SCAN is typically 20 to 30% too narrow, by our tests."], "caution": "Some of these results are doubtful; see the notes after them.", "structure": {"cell": {"a": 5.306, "c": 12.652}, "sites": [["Rb", "2a", 0, 0, 0], ["Sn", "2c", "1/3", "2/3", 0.25], ["I", "2d", "1/3", "2/3", 0.75], ["O", "12i", 0.0254, 0.3944, 0.8364]], "relaxed_in": "r²SCAN", "starting_structure": "a calculated one from the Materials Project"}, "values": {"net_doping_per_cm3": [1e+18, 1e+19, 1e+20, 1e+21], "seebeck_coefficient_microvolt_per_K": {"300 K": [716, 518, 321, 137], "600 K": [807, 608, 410, 214], "900 K": [846, 648, 449, 251]}, "seebeck_coefficient_with_scattering_by_density_of_states_microvolt_per_K": {"300 K": [661, 463, 266, 76], "600 K": [762, 564, 366, 168], "900 K": [820, 621, 423, 226]}, "seebeck_coefficient_by_axis_microvolt_per_K": {"a": {"300 K": [724, 525, 328, 144], "600 K": [812, 614, 416, 219], "900 K": [852, 654, 455, 257]}, "c": {"300 K": [699, 501, null, null], "600 K": [null, null, null, null], "900 K": [null, null, null, null]}}, "conductivity_over_relaxation_time_1e18_per_ohm_m_s": {"300 K": [0.004, 0.04, 0.38, 2.9], "600 K": [0.0014, 0.014, 0.14, 1.2], "900 K": [0.00079, 0.0079, 0.079, 0.73]}, "conductivity_over_relaxation_time_by_axis_1e18_per_ohm_m_s": {"a": {"300 K": [0.0041, 0.041, 0.4, 3.1], "600 K": [0.0015, 0.015, 0.15, 1.3], "900 K": [0.00089, 0.0089, 0.088, 0.82]}, "c": {"300 K": [0.0037, 0.037, null, null], "600 K": [null, null, null, null], "900 K": [null, null, null, null]}}, "fermi_level_below_the_valence_band_top_eV": {"300 K": [-0.16, -0.1, -0.04, 0.03], "600 K": [-0.41, -0.29, -0.17, -0.04], "900 K": [-0.66, -0.49, -0.31, -0.12]}, "conductivity_mass_in_electron_masses": {"300 K": [7.1, 7.1, 7.3, 9.7], "600 K": [20, 20, 21, 23], "900 K": [35, 36, 36, 39]}, "seebeck_mass_in_electron_masses": {"300 K": [5.6, 5.6, 5.6, 5.3], "600 K": [5.7, 5.7, 5.6, 5.4], "900 K": [5.1, 5.1, 5.1, 4.9]}, "highest_power_factor_over_relaxation_time_1e10_W_per_m_K2_s": {"300 K": 6.0, "600 K": 5.5, "900 K": 4.6}, "doping_at_that_power_factor_per_cm3": {"300 K": 5e+20, "600 K": 1e+21, "900 K": 1e+21}, "seebeck_coefficient_at_that_power_factor_microvolt_per_K": {"300 K": 186, "600 K": 214, "900 K": 251}, "gap_of_these_bands_eV": 4.19}, "ground_state": {"method": "r²SCAN", "program": "dft", "energy_above_hull_meV_per_atom": 38, "magnetic_order": "none"}, "notes_on_the_results": {"notes": ["The holes are so heavy that they may hop rather than move in bands, which the calculation assumes.", "The bands are r²SCAN's, corrected by a fit to HSE06's own levels at 38 k-points. Near the edges the fit misses a point that is left out of it by about 2 meV, on average.", "The bands have a gap of 4.19 eV.", "The sums count the calculated bands' states within 1.2 eV of the band edges, with BoltzTraP2's limit on the Fermi function's argument (fd._FD_XMAX) set to 60. For the second set, our script finds the mean squared velocity at each energy in bins of 0.005 meV, on up to eight randomly shifted k-meshes.", "BoltzTraP2 interpolated the bands from 91 k-points that symmetry leaves distinct, and misses further points near the edges by about 2 meV. The crystal's lattice planes lie up to 12.7 Å apart, so each k-point near a band edge was put on a line of 12 across the zone, at right angles to those planes. As a check, the sums were repeated with lines of half as many, and with a Fourier series that is smoother from one line to the next, each time with other random shifts. That changes the given tables of Seebeck coefficients and conductivities by 5% or less, with a coefficient's size taken as at least 86 μV/K and at most 500. Any that it changes by over 5%, or doesn't give, is null, as is an axis's coefficient wherever its conductivity is. So is any mass or power factor that rests on one, or itself changes by over 10%, or whose best doping isn't settled.", "The highest power factor is sought among the dopings of 10¹⁷ to 10²¹ per cm³ that give the coefficient the carriers' own sign, and leave the Fermi level within 0.5 eV of the gap. At 600 and 900 K it is still rising at one of those limits."]}, "run_times": {"this_property": ["r²SCAN+SOC single point with band energies, 4 runs (18 atoms, 50 k-points): from 21 s (bands at 6 k-points) to 28 s (bands at 16 k-points) on 16 vCPUs, summing to 99 s.", "Gaussian-process model of a hybrid's correction to the bands, 3 runs: 1 to 2 s each on 4 vCPUs (AMD EPYC), summing to 4 s.", "HSE06+SOC single point with band energies, 5 runs (18 atoms, 32 k-points, bands at 6 k-points, light settings): 4.4 to 7.3 min each on 32 vCPUs (Intel Xeon), summing to 28 min.", "r²SCAN+SOC single point with band energies (18 atoms, 50 k-points, bands at 62 k-points): 32 s on 16 vCPUs (AMD EPYC).", "BoltzTraP2, band interpolation and Boltzmann transport, 3 runs (18 atoms, 34 bands): from 40 s (91 irreducible k-points) to 43 s (58 irreducible k-points) on 4 vCPUs (AMD EPYC), summing to 2.1 min.", "Together these used 16 vCPU-hours."]}}